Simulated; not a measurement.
{"formula": "RbCdInI4", "space_group": "P2_1/m", "property": "electric field gradients and quadrupole couplings", "method": {"name": "r²SCAN+rVV10", "program": "dft", "known_error": "In our tests on 74 crystals, 83 quadrupole couplings of various elements lay typically 10% from the measured ones, and within 25% four times in five, though small ones can be far off."}, "notes": ["The gradients are for atoms at rest. Vzz is the tensor's principal value of largest size. A coupling is the size of eQVzz/h, for the isotope's tabulated quadrupole moment Q (Stone, IAEA, INDC(NDS)-0833, 2021). A site's number counts its element's sites in the structure's order.", "Spin–orbit coupling is left out, which can move the gradients at and beside In and I. In our tests it moved some heavy elements' by next to nothing, and Bi's in Bi₂Se₃ by over half.", "The remaining notes are on the crystal's structure and ground state.", "The gap of a halide in r²SCAN+rVV10 is typically 25 to 35% too narrow, by our tests."], "values": {"sites": {"Rb": {"Vzz_1e21_V_per_m2": -1.99, "asymmetry": 0.57, "isotope": "87Rb", "quadrupole_coupling_size_MHz": 6.42, "highest_NQR_line_MHz": 3.38}, "Cd": {"Vzz_1e21_V_per_m2": 3.57, "asymmetry": 0.58}, "In": {"Vzz_1e21_V_per_m2": -1.73, "asymmetry": 0.76, "isotope": "115In", "quadrupole_coupling_size_MHz": 32.2, "highest_NQR_line_MHz": 5.11}, "I1": {"Vzz_1e21_V_per_m2": 42.0, "asymmetry": 0.05, "Vzz_axis": "towards a neighbouring Cd", "isotope": "127I", "quadrupole_coupling_size_MHz": 699, "highest_NQR_line_MHz": 209}, "I2": {"Vzz_1e21_V_per_m2": 37.6, "asymmetry": 0.0, "Vzz_axis": "towards a neighbouring Cd", "isotope": "127I", "quadrupole_coupling_size_MHz": 625, "highest_NQR_line_MHz": 187}, "I3": {"Vzz_1e21_V_per_m2": 19.8, "asymmetry": 0.19, "Vzz_axis": "towards a neighbouring Cd", "isotope": "127I", "quadrupole_coupling_size_MHz": 329, "highest_NQR_line_MHz": 98.2}}}, "structure": {"cell": {"a": 8.021, "b": 8.066, "c": 9.548, "beta": 108.07}, "sites": [["Rb", "2e", 0.222, 0.25, 0.0537], ["Cd", "2e", 0.7668, 0.25, 0.2075], ["In", "2e", 0.2413, 0.25, 0.5601], ["I", "2e", 0.5706, 0.25, 0.3996], ["I", "2e", 0.5927, 0.25, 0.9055], ["I", "4f", -0.0151, 0.0091, 0.7242]], "relaxed_in": "r²SCAN+rVV10", "starting_structure": "a calculated one from the Alexandria database"}, "ground_state": {"method": "r²SCAN+rVV10", "program": "dft", "energy_above_hull_meV_per_atom": 37, "magnetic_order": "none"}, "notes_on_the_results": {"notes": ["By Löwdin's projections, I1's p orbital along the axis of Vzz holds 1.68 electrons, and the two across it 1.92 each on average; I2's p orbital along the axis of Vzz holds 1.71 electrons, and the two across it 1.93 each on average; I3's p orbital along the axis of Vzz holds 1.79 electrons, and the two across it 1.84 each on average. These counts move charge from anions to cations, so they compare only between sites with like neighbours, and to about 0.03 electron. In our tests such counts followed large changes of a gradient, but not always those of about 10%."]}, "run_times": {"this_property": ["r²SCAN+rVV10 single point with electric field gradients (14 atoms, 72 k-points): 15 s on 16 vCPUs (Intel Xeon).", "r²SCAN+rVV10 single point (14 atoms, 72 k-points): 14 s on 16 vCPUs (AMD EPYC).", "Together these used 7.7 vCPU-minutes."]}}